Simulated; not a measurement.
{"formula": "LiTl2SbO6", "space_group": "R3", "property": "Mössbauer parameters", "of": {"nucleus": "121Sb"}, "method": {"name": "r²SCAN", "program": "dft", "known_error": "In our tests its isomer shifts missed 16 measured ones by 0.5 mm/s on average, and its quadrupole couplings missed 83 measured ones of various elements, three of them Sb's, by 10% in the median."}, "notes": ["The parameters are for atoms at rest. Velocities are for the γ ray of 37.13 keV. The coupling is eQVzz, for the ground level's tabulated quadrupole moment Q of −543 mb (Stone, IAEA, INDC(NDS)-0833, 2021).", "The isomer shift is against InSb, from the density at the nucleus by a straight line that is fitted to the measured shifts of 16 sites. In our tests that line put InSb itself at +0.47 mm/s, and not at zero. How well it ranks similar crystals hasn't been tested.", "Spin–orbit coupling is left out, which can move the gradients at and beside Tl and Sb. In our tests it moved some heavy elements' by next to nothing, and Bi's in Bi₂Se₃ by over half.", "The remaining notes are on the crystal's structure and ground state.", "The gap in r²SCAN is typically 20 to 30% too narrow, by our tests."], "values": {"sites": {"Sb": {"isomer_shift_mm_per_s": 7.64, "quadrupole_coupling_mm_per_s": -0.44, "Vzz_1e21_V_per_m2": 1.01, "asymmetry": 0, "Vzz_axis": "along c"}}}, "structure": {"cell": {"a": 5.495, "c": 14.312}, "sites": [["Li", "3a", 0, 0, 0], ["Tl", "3a", 0, 0, 0.2307], ["Tl", "3a", 0, 0, 0.7342], ["Sb", "3a", 0, 0, 0.5156], ["O", "9b", 0.0301, 0.7311, 0.6044], ["O", "9b", 0.0518, 0.3373, 0.1106]], "relaxed_in": "r²SCAN", "starting_structure": "a calculated one from the Alexandria database"}, "ground_state": {"method": "r²SCAN", "program": "dft", "energy_above_hull_meV_per_atom": 29, "magnetic_order": "none"}, "notes_on_the_results": {"notes": ["By Löwdin's projections, Sb's valence shell holds 0.98 s and 1.78 p electrons, of which the p orbital along the axis of Vzz holds 0.59 electrons, and the two across it 0.59 each on average. These counts move charge from anions to cations, so they compare only between sites with like neighbours, and to about 0.03 electron. In our tests an imbalance of under 0.2 electron followed the gradient poorly. In a few test crystals an s electron was worth about −19 mm/s of shift, and a p electron +1."]}, "run_times": {"this_property": ["r²SCAN single point with electric field gradients (10 atoms, 7×7×7 k-mesh): 26 s on 4 vCPUs (Intel Xeon).", "r²SCAN single point (10 atoms, 7×7×7 k-mesh): 30 s on 4 vCPUs (Intel Xeon).", "Together these used 3.7 vCPU-minutes."]}}